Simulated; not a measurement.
{"formula": "Cs2HgCl4", "space_group": "Pnma", "property": "spin–orbit splittings at the band edges", "method": {"name": "r²SCAN with spin–orbit coupling", "program": "dft", "known_error": "In our tests on 11 semiconductors with no atom heavier than tellurium, r²SCAN's split-off energies were typically 5% under the measured ones (in Carrier and Wei, arXiv:cond-mat/0403409), while its gaps are usually too narrow, and its spin splittings have had only one test against measurement (Sakano et al., arXiv:1205.3005)."}, "notes": ["The bands, and so the gap, were made self-consistent with spin–orbit coupling, with no atom moved.", "The crystal has an inversion, which with time reversal keeps every level twofold, so no band's spins are split.", "The remaining notes are on the crystal's structure and ground state.", "The gap of a halide in r²SCAN+rVV10 is typically 25 to 35% too narrow, by our tests."], "values": {"r²SCAN_gap_without_the_coupling_eV": 3.38, "r²SCAN_gap_with_the_coupling_eV": 3.37, "valence_top_at": "Γ", "conduction_bottom_at": "Γ", "valence_spin_splitting_meV": 0, "valence_spin_splitting_coefficient_α_eV_Å": 0, "conduction_spin_splitting_meV": 0, "conduction_spin_splitting_coefficient_α_eV_Å": 0}, "structure": {"cell": {"a": 9.869, "b": 7.432, "c": 13.136}, "sites": [["Cs", "4c", 0.0186, 0.25, 0.1713], ["Cs", "4c", 0.3849, 0.25, 0.9145], ["Hg", "4c", 0.2877, 0.25, 0.577], ["Cl", "4c", 0.0351, 0.25, 0.9024], ["Cl", "4c", 0.1777, 0.25, 0.4036], ["Cl", "8d", 0.1729, 0.5171, 0.6544]], "relaxed_in": "r²SCAN+rVV10", "starting_structure": "a calculated one from the Materials Project"}, "ground_state": {"method": "r²SCAN+rVV10", "program": "dft", "energy_above_hull_meV_per_atom": 17, "magnetic_order": "none"}, "notes_on_the_results": {"notes": ["Without the coupling, neither edge is a threefold level that lies clear of the other bands, so no split-off energy is given.", "The remaining notes are on the crystal's structure and ground state.", "The crystal's relaxation began in space group P2_12_12_1 with 28 atoms in the primitive cell, and ended within 0.03 Å of the higher symmetry of space group Pnma.", "The crystal lies 17 meV per atom above another structure of this formula, one built by analogy with a form of Cs₂CdCl₄, in space group I4/mmm."]}, "run_times": {"this_property": ["r²SCAN single point (28 atoms, 12 k-points): 29 s on 4 vCPUs (AMD EPYC).", "r²SCAN single point (28 atoms, 54 k-points): 25 s on 16 vCPUs (AMD EPYC).", "r²SCAN single point with band energies (28 atoms, 12 k-points, bands at 47 k-points): 45 s on 16 vCPUs (AMD EPYC).", "r²SCAN single point with band energies (28 atoms, 12 k-points, bands at 4 k-points): 35 s on 4 vCPUs (AMD EPYC).", "r²SCAN+SOC single point with band energies (28 atoms, 12 k-points, with a search for the band edges over many further k-points): 45 s on 16 vCPUs (AMD EPYC).", "Together these used 35 vCPU-minutes."]}}